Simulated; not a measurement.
{"formula": "MnPtZn2", "space_group": "I4/mmm", "property": "relaxed structure and formation energy", "method": {"name": "r²SCAN", "program": "our DFT code", "known_error": "On magnetic metals in our tests, it missed measured formation enthalpies by 0.08 eV per atom and volumes by 2% on average. Its competing phases and elements may have used any of our builds. Put on one zero, their energies agreed within 0.13 meV per atom in nine of ten, but about one magnetic run in fifty ended in another state."}, "notes": ["A learned potential took the relaxation's first steps, and DFT finished it. No distortion of lower symmetry was looked for, except any that an order of spins or orbitals brings, so the crystal may be unstable against one.", "The values with spin–orbit coupling rest on a further run, with no atom moved and the spins started along c. All the others leave it out. In our tests on six compounds, our DFT code and VASP differed by 0.01 eV per atom on average in the coupling's effect on the formation energy.", "The hull is built from a list of measured and predicted phases of these elements, in the same method. Most of those were relaxed by a learned potential and then loosely by DFT, which in a few left the potential's cell as it was.", "In our tests the cohesive energies of 22 transition metals missed by 0.4 eV per atom on average, and a compound carries its elements' errors in proportion.", "The states at the Fermi level are averaged over about 0.1 eV.", "The formation energy is relative to antiferromagnetic δ-Mn (lower in r²SCAN than its usual form), fcc Pt and hcp Zn.", "r²SCAN can give a metal moments that are too large, or that the real one lacks, and can choose the wrong order."], "caution": "Some of these results are doubtful; see the notes after them.", "values": {"formation_energy_eV_per_atom": -0.497, "energy_above_hull_meV_per_atom": 0, "cohesive_energy_eV_per_atom": 3.46, "band_gap_eV": 0.0, "states_at_fermi_level_per_eV_per_atom": 0.25, "unenhanced_sommerfeld_coefficient_mJ_per_K2_per_mol_of_atoms": 0.58, "density_g_per_cm3": 11.14, "volume_Å3_per_atom": 14.19, "magnetic_order": "antiferromagnetic", "kind_of_order_is_decided_in_this_method": true, "net_moment_μB_per_formula_unit": 0.0, "formation_energy_with_spin_orbit_eV_per_atom": -0.486, "band_gap_with_spin_orbit_eV": 0.0, "states_at_fermi_level_with_spin_orbit_per_eV_per_atom": 0.25, "dimensions_of_bonding": 3, "is_polar": false, "nearest_neighbours_Å": {"Mn–Zn": 2.71, "Pt–Zn": 2.71}, "neighbours": {"Mn": "8 Zn at 2.71 Å and 4 Pt at 2.73 Å [cuboctahedron]", "Pt": "8 Zn at 2.71 Å and 4 Mn at 2.73 Å [cuboctahedron]", "Zn": "4 Mn at 2.71 Å, 4 Pt at 2.71 Å and 4 Zn at 2.73 Å [cuboctahedron]"}, "shortest_distances_of_other_pairs_Å": {"Mn–Mn": 3.86, "Pt–Pt": 3.86}, "lowest_mixture_of_other_formulas": [{"formula": "PtZn3", "space_group": "I4/mmm", "share_of_atoms": 0.667, "formation_energy_eV_per_atom": -0.441, "structure_is_from": "the Materials Project"}, {"formula": "Mn3Pt", "space_group": "I4/mmm", "share_of_atoms": 0.333, "formation_energy_eV_per_atom": -0.479, "structure_is_by_analogy": true}], "energy_above_that_mixture_meV_per_atom": -44}, "structure": {"cell": {"a": 3.856, "c": 7.634}, "sites": [["Mn", "2a", 0, 0, 0], ["Pt", "2b", 0, 0, 0.5], ["Zn", "4d", 0, 0.5, 0.25]], "relaxed_in": "r²SCAN", "before_relaxation": {"source": "a calculated one from the Open Quantum Materials Database", "space_group": "I4/mmm", "cell": {"a": 3.881, "c": 7.549}, "sites": [["Mn", "2a", 0, 0, 0], ["Pt", "2b", 0, 0, 0.5], ["Zn", "4d", 0, 0.5, 0.25]]}}, "notes_on_the_results": {"notes": ["Another structure of this formula, one from OQMD in space group Pmmn, lies 5 meV per atom above the crystal, which counts as a tie, and has nearly the same volume.", "In its magnetic order, a distortion strains the crystal by up to 1.8%, which is averaged out in the structure that is given."]}, "run_times": {"relaxation_and_ground_state": ["The learned potential PET-OMat, first guess at the structure, which DFT may not use (4 atoms): 7 s on 4 vCPUs (Intel Xeon).", "Our DFT code, r²SCAN single point, 8 runs (spin-polarised): from 7 s (4 atoms, 144 k-points) to 28 s (16 atoms, 200 k-points, light settings) on 4 vCPUs (AMD EPYC), summing to 1.8 min.", "Our DFT code, r²SCAN single point, 4 runs (spin-polarised): from 8 s (16 atoms, 256 k-points, light settings) to 21 s (8 atoms, 882 k-points) on 16 vCPUs (AMD EPYC), summing to 48 s.", "Our DFT code, r²SCAN relaxation (4 atoms, 800 k-points, spin-polarised, 6 steps): 19 s on 4 vCPUs (AMD EPYC).", "Our DFT code, r²SCAN relaxation, 3 runs (spin-polarised): from 18 s (4 atoms, 3,888 k-points, 6 steps) to 24 s (8 atoms, 882 k-points, 4 steps) on 16 vCPUs (AMD EPYC), summing to 61 s.", "Our DFT code, r²SCAN single point with band energies (8 atoms, 882 k-points, bands at 546 k-points, spin-polarised): 25 s on 16 vCPUs (AMD EPYC).", "Our DFT code, r²SCAN single point with density of states (8 atoms, 192 k-points, 1,536-point k-mesh for the density of states, spin-polarised): 13 s on 16 vCPUs (AMD EPYC).", "Our DFT code, r²SCAN+SOC single point with density of states (8 atoms, 192 k-points, 1,536-point k-mesh for the density of states): 49 s on 16 vCPUs (AMD EPYC).", "Together these used 61 vCPU-minutes."]}}